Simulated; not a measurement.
{"formula": "BaMoO3", "space_group": "Cm", "property": "lattice thermal conductivity", "of": {"temperature_K": 300}, "method": {"name": "harmonic phonons by finite displacements in r²SCAN+U", "program": "Our DFT code for the forces and phonopy 4.13 for the interpolation, with our own scripts for the force constants and sums", "known_error": "In our tests of r²SCAN, 11 of 136 crystals with a measured structure had an imaginary mode, and in 7 crystals whose lowest mode was at 20i to 73i cm⁻¹, VASP's lay within 9 cm⁻¹ of it."}, "notes": ["Wavevectors q are in the reciprocal axes of the conventional cell.", "The remaining notes are on the crystal's structure and ground state.", "The gap in r²SCAN+U may be too narrow, but a U on Mo or W can also open a gap in a crystal that is really a metal.", "r²SCAN+U can choose the wrong magnetic order, or give one to a crystal that really has none.", "With a U, an order of the d orbitals can distort a crystal far more than it really does."], "caution": "Some of these results are doubtful; see the notes after them.", "structure": {"cell": {"a": 10.257, "b": 5.889, "c": 8.019, "beta": 115.58}, "sites": [["Ba", "2a", 0, 0, 0], ["Ba", "2a", 0.2111, 0, 0.6348], ["Ba", "2a", 0.429, 0, 0.2773], ["Mo", "2a", 0.592, 0, 0.7829], ["Mo", "2a", 0.7151, 0, 0.1356], ["Mo", "2a", 0.8324, 0, 0.4936], ["O", "2a", 0.4947, 0, 0.9573], ["O", "2a", 0.7038, 0, 0.6361], ["O", "2a", 0.9329, 0, 0.3142], ["O", "4b", 0.1905, 0.2698, 0.3091], ["O", "4b", 0.234, 0.2636, 0.9662], ["O", "4b", 0.4606, 0.2539, 0.6392]], "relaxed_in": "r²SCAN+U (U = 2.7 eV on Mo)", "starting_structure": "a calculated one from the Open Quantum Materials Database"}, "values": {"conductivity_W_per_m_K": null}, "ground_state": {"method": "r²SCAN+U", "program": "our DFT code", "energy_above_hull_meV_per_atom": 107, "magnetic_order": "antiferromagnetic"}, "notes_on_the_results": {"notes": ["No conductivity was calculated, since the Boltzmann equation needs every phonon to be real.", "There are imaginary modes at 5 of the 6 wavevectors that were calculated. The lowest calculated mode is 228i cm⁻¹ at the zone-boundary point q = (1, 0, 0). It has 82% of its kinetic energy on O and 17% on Mo. O moves furthest. So the crystal would distort at 0 K, unless zero-point motion prevents it. Heat can make such a structure stable, which harmonic phonons can't show.", "Its d or f orbitals are ordered, and how its modes split depends on which of their states the search found.", "The remaining notes are on the crystal's structure and ground state.", "The crystal's relaxation began in space group R-3m with 15 atoms in the primitive cell, and didn't keep that symmetry.", "The crystal lies 107 meV per atom above another structure of this formula, one built by analogy with a form of SrMoO₃, in space group P4/mmm.", "Another structure of this formula, one from the Materials Project in space group P4/mmm, lies 87 meV per atom below the crystal.", "A U works against bonds between atoms of Mo or W, and favours moments in their place: in our tests with r²SCAN, it removed the pairs of MoO₂'s measured structure, and took the real La₂Mo₂O₇ from 9 to 67 meV per atom above the hull. This crystal has such bonds, so its energy above the hull is probably too high. Here such atoms have moments and lie near enough to bond, so those moments, the structure and any gap may be false."]}, "run_times": {"this_property": ["Our DFT code, r²SCAN+U single point, 230 runs (spin-polarised): from 55 s (30 atoms, 144 k-points) to 9.4 min (60 atoms, 72 k-points) on 16 vCPUs, summing to 11 h.", "Our DFT code, PBEsol+U single point, 2 runs (30 atoms, 24 k-points, spin-polarised): 34 to 36 s each on 4 vCPUs (AMD EPYC).", "Our DFT code, PBEsol+U single point (30 atoms, 120 k-points, spin-polarised): 58 s on 16 vCPUs (AMD EPYC).", "Our DFT code, PBEsol+U search for the lowest filling of the orbitals (30 atoms, 9 k-points, spin-polarised, light settings): 2.5 min on 4 vCPUs (AMD EPYC).", "Our DFT code, PBEsol+U relaxation, 2 runs (30 atoms, spin-polarised): 41 s (108 k-points, 2 steps) and 55 s (50 k-points, 9 steps) on 16 vCPUs (AMD EPYC).", "Our DFT code, PBEsol+U single point with band energies, 2 runs (30 atoms, 108 k-points, spin-polarised): 46 s (bands at 29 k-points) and 67 s (bands at 87 k-points) on 16 vCPUs (AMD EPYC).", "Our DFT code, PBEsol+U DFPT permittivity and Born charges with their ground state (30 atoms, 60 k-points, further k-points of its own for the field's response, spin-polarised): 4.2 min on 16 vCPUs (AMD EPYC).", "phonopy, phonon spectrum and thermal properties from given force constants (15 atoms): 7 s on 4 vCPUs (AMD EPYC).", "phonopy, phonon density of states from given force constants (15 atoms): 3 s on 4 vCPUs (AMD EPYC).", "Together these used 174 vCPU-hours."]}}